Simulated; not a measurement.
{"property": "capture of carriers at a defect's level", "host": "Hf₀.₅Zr₀.₅O₂ in hafnia's polar orthorhombic form, with Hf and Zr in alternate (001) planes", "formula": "HfZrO4", "space_group": "Pc", "defect": "La on a site of Hf next to La on a site of Hf", "symbol": "La_Hf–La_Hf", "level": "(-1/-2)", "series": ["Capture at the levels of La_Hf–La_Hf in Hf₀.₅Zr₀.₅O₂ in hafnia's polar orthorhombic form, with Hf and Zr in alternate (001) planes", "Capture at the (-1/-2) level of La_Hf in Hf₀.₅Zr₀.₅O₂ in hafnia's polar orthorhombic form, with Hf and Zr in alternate (001) planes, alone and with a neighbouring defect"], "method": "Every value is calculated by DFT, and not measured, in our plane-wave PAW DFT code. Each is under its method's name: the screened hybrid HSE06; DD-r²SCAN, which is r²SCAN with a share of 1/ε∞ = 0.205 of unscreened exact exchange; the middle-range hybrid HISS; or plain r²SCAN, whose gap is too narrow. The cell has 144 sites, on r²SCAN's lattice, with one mean-value k-point and smooth cutoffs centred on 510 eV (HSE06 and HISS) and 540 eV (DD-r²SCAN and r²SCAN). Each charge's start came from a search of many sites, shapes and spins in r²SCAN and HSE06, on an earlier build. HSE06 relaxed those starts. To find two states that a downhill path joins, one charge's structure is then given the other charge and relaxed. Each method relaxed both states at those spins, and followed each along the line through the minima, with closed shells kept unpolarised. Lower electronic states were searched for at both minima's structures, and not at the other points. The points take a looser SCF tolerance than the default, which moved a test's energy by under 0.2 meV. Where the carrier leaves its orbital on the defect, the difference of the two curves is extended as a straight line. Levels have Kumagai and Oba's correction (Phys. Rev. B 89, 195205), and count from that method's own band edges. The ions beyond the cell are added, as a second vibration that a point charge displaces, to the relaxation energies, Huang–Rhys factors, light, barriers and cross-sections. Cross-sections follow Alkauskas, Yan and Van de Walle (Phys. Rev. B 90, 075202), on each method's anharmonic curves. All take HSE06's electron–phonon coupling with the bands within 26 meV of the edge, uncorrected for the cell's charge, and a point charge's Sommerfeld factor at HSE06's harmonic mean mass. That analysis is by our own code. There is no spin–orbit coupling, dispersion term, vibrational entropy or narrowing of the gap by vibrations.", "lab_check": {"result": "This kind missed most of the marks that were set before it was compared with measurements. Only its levels passed. The figures are HSE06's, mostly for Si, Ge and GaN, and no gate oxide or silicon nitride was checked.", "levels": "Passed in HSE06 and DD-r²SCAN, and missed in the other two. 55 of 57 were found, and missed by 0.13 eV on average (10% of the gap), and by up to 0.67. DD-r²SCAN's missed by 0.13, HISS's by 0.18 and r²SCAN's by 0.28. Differences within a host missed by 0.14 eV, which is 90% of their mean size, though those over 0.2 eV had the right sign in 93% of pairs. The only three in oxides (Ga₂O₃ and ZnO) were all about 0.4 eV too shallow (34 to 71% of their depth). HSE06's gaps of GaN and AlN are 8% too narrow, and the other hybrids' 5 to 16% too wide. Oxides' gaps may be further off.", "relaxation_energies": "Missed. 20 were too large by 0.17 eV on average (53% of the measured mean), as an offset and not a factor, and the other hybrids' were larger still. In GaN about 0.07 eV of that comes from how the measured ones are defined. Changes within a host were good to 28%, and those over 0.1 eV had the right sign in 96% of pairs. Ten phonon energies were 37% too low, largely as they leave out the ions beyond the cell.", "light": "Missed. All 16 energies were too low, by 0.45 eV on average (17%; DD-r²SCAN's missed by 12% and HISS's by 11%) and by up to 1.3 in ZnO, though changes over 0.2 eV within a host all had the right sign. Ten widths in GaN were within 11% on average, but their order was unreliable.", "cross_sections": "Missed badly. 30 of 44 got a value. The 16 that release under three times their relaxation energy were off by a median factor of 10, and by up to 10⁵. The other 14 were off by a median factor of about 6,000, and by up to 10¹⁰ or more, nearly all too low, as were all 7 at attractive centres.", "barriers": "Missed. The cross-sections' own had a value for only 11, which missed by 0.02 eV on average, or as much as their size. Of the 16 classical barriers on the curves, 8 were under 0.1 eV, and the rest were 0.12 to 2.3 eV. So a high barrier or a small cross-section here doesn't show that the real capture is slow."}, "known_error": "A random sample, of 69 levels of 25 defects, was repeated in HSE06 in a cell about twice as large, at one k-point. In gaps over 2 eV the levels moved by 0.3% of the gap on average, the relaxation energies by 1.5% of their mean and the barriers by 5% of theirs. In narrower gaps those were 1.3%, 7% and 27%, the last mostly in a few cases. Cross-sections typically moved under twofold, but at worst by over 10⁵ (in Ge). By the later, fuller set of those repeats, about one in nine distances between the minima, and one in seven Huang–Rhys factors, moved by 10% or more. Searching 26 crossings in all coordinates changed their barriers by about 20% of their mean, and lowered 5 by over 0.1 eV. In a small cell, VASP's HSE06 repeated 172 sums of the two relaxation energies to 0.3% of their mean in the wider gaps, and to 0.5% in the narrower. In one more it ended in another electronic state, and was 55% higher. A barrier that rests on an extended curve is rough. Searching 61 defects again, with three times the random moves, found a lower state at 7 of their 183 stable charges (4%).", "definitions": "Q is the mass-weighted distance along the straight line from the higher charge's minimum (x = 0) to the lower's (x = 1). A charge's relaxation energy is its energy at the other's structure above its own minimum. Its phonon energy is from the cell's curvature along Q about that minimum, and its Huang–Rhys factor counts the phonons in its relaxation. A barrier on the curves is the least classical energy at which the two states meet, with the carrier at its band's edge. Tunnelling or a crossing off the line can make a real activation energy far lower, and a repulsive centre's field adds to it. Marcus's is (released − λ)²/4λ, for the mean relaxation energy λ, where the two are within twofold. A capture is inverted if it releases more than the final charge's relaxation energy. Light's energies are vertical ones, between the level and that band's edge. They're given where they lie in the gap and both charges keep the carrier on the defect, and don't show that it glows. A width is at half height, for a Gaussian. It takes one vibration along the line for all those in the cell, and so is narrower than they would give wherever soft and stiff ones both take part. A cross-section is for direct capture by many phonons alone, into one final structure, and is the coefficient over √(3kT/m), with the density-of-states mass. It leaves out capture through excited or hydrogen-like states, other vibrations, Auger capture and light, so a real one can be far larger. The carrier is taken to be in its band, though many oxides trap holes by themselves. A host's atom between the sites, with an empty site beside it, has sometimes just swung aside by about 1 Å, with its bonds whole. A small v is a vacancy.", "notes_with_values_in_HSE06_unless_they_name_another_method": ["In this host HSE06 traps a hole with no defect, about 0.35 eV from its band's edge. So a defect binds one only by as much as its level is deeper than that.", "Some of these results are doubtful; see the notes after them."], "band_gap_eV": {"HSE06": 5.62, "DD-r²SCAN": 6.33, "HISS": 6.49, "r²SCAN": 4.47}, "level_above_valence_band_eV": {"HSE06": 0.91, "DD-r²SCAN": 1.27, "HISS": 1.33, "r²SCAN": 0.32}, "distance_between_the_minima_u½Å": {"HSE06": 3.06, "DD-r²SCAN": 3.07, "HISS": 3.13, "r²SCAN": 2.64}, "longest_move_of_an_atom_Å": {"HSE06": 0.26, "DD-r²SCAN": 0.27, "HISS": 0.28, "r²SCAN": 0.23}, "part_of_each_relaxation_energy_from_ions_beyond_the_cell_eV": 0.29, "states": [{"charge": -1, "net_spin_μB": 1, "structure_in_HSE06": "One La lies on a 7-fold site of Hf, with 8 O at 2.24 to 2.99 Å. One La lies on a 7-fold site of Hf, with 8 O at 2.30 to 2.89 Å. Those two atoms are 3.72 Å apart.", "relaxation_is_a_rough_one_from_an_extended_curve_in": "r²SCAN", "relaxation_energy_eV": {"HSE06": 0.93, "DD-r²SCAN": 1.04, "HISS": 1.26, "r²SCAN": 0.52}, "phonon_energy_meV": {"HSE06": 31, "DD-r²SCAN": 32, "HISS": 33, "r²SCAN": 24}, "Huang_Rhys_factor": {"HSE06": 25.0, "DD-r²SCAN": 27.0, "HISS": 33.0, "r²SCAN": 13.0}}, {"charge": -2, "net_spin_μB": 0, "structure_in_HSE06": "One La lies on a 7-fold site of Hf, with 8 O at 2.24 to 3.01 Å. One La lies on a 7-fold site of Hf, with 8 O at 2.21 to 2.90 Å. Those two atoms are 3.68 Å apart.", "relaxation_energy_eV": {"HSE06": 1.56, "DD-r²SCAN": 1.61, "HISS": 1.74, "r²SCAN": 1.13}, "phonon_energy_meV": {"HSE06": 33, "DD-r²SCAN": 33, "HISS": 34, "r²SCAN": 31}, "Huang_Rhys_factor": {"HSE06": 42.0, "DD-r²SCAN": 43.0, "HISS": 46.0, "r²SCAN": 30.0}}], "electron_capture": {"reaction": "La_Hf–La_Hf(-1) + e⁻ → La_Hf–La_Hf(-2)", "centre": "repulsive", "energy_released_eV": {"HSE06": 4.71, "DD-r²SCAN": 5.06, "HISS": 5.16, "r²SCAN": 4.14}, "Marcus's_barrier_eV": {"HSE06": 2.42, "DD-r²SCAN": "over 2.5", "HISS": 2.23}, "emitted_light_eV": {"HSE06": 3.15, "DD-r²SCAN": 3.45, "HISS": 3.42, "r²SCAN": 3.01}, "its_width_at_0_K_eV": {"HSE06": 0.64, "DD-r²SCAN": 0.65, "HISS": 0.68, "r²SCAN": 0.58}, "absorbed_light_that_frees_the_carrier_eV": {"DD-r²SCAN": 6.1, "HISS": 6.42}, "doubts_on_the_cross_section": "In HSE06 the capture releases over three times its relaxation energy, where one vibration gives far too little, and other routes usually take over.", "direct_multiphonon_cross_section_at_300_K_cm²": {"HSE06": "under 1e-24", "DD-r²SCAN": "under 1e-24", "HISS": "under 1e-24", "r²SCAN": "under 1e-24"}, "in_HSE06": {"coupling_eV_per_u½Å": 0.018, "coupling_taken_at": "La_Hf–La_Hf(-1)", "Sommerfeld_factor_at_300_K": 0.015}}, "hole_capture": {"reaction": "La_Hf–La_Hf(-2) + h⁺ → La_Hf–La_Hf(-1)", "centre": "attractive", "energy_released_eV": {"HSE06": 0.91, "DD-r²SCAN": 1.27, "HISS": 1.33, "r²SCAN": 0.32}, "barrier_rests_on_an_extended_curve_in": "HSE06, DD-r²SCAN, HISS and r²SCAN", "barrier_on_the_curves_eV": {"HSE06": 0.01, "DD-r²SCAN": 0.0, "HISS": 0.0, "r²SCAN": 0.02}, "Marcus's_barrier_eV": {"HSE06": 0.02, "DD-r²SCAN": 0.0, "HISS": 0.0}, "emitted_light_eV": {"DD-r²SCAN": 0.24, "HISS": 0.07}, "absorbed_light_that_frees_the_carrier_eV": {"HSE06": 2.47, "DD-r²SCAN": 2.89, "HISS": 3.08, "r²SCAN": 1.45}, "doubts_on_the_cross_section": "A value over 1.7e-14 cm² passes what s-wave scattering allows at 300 K, so it only shows that the capture is very fast.", "direct_multiphonon_cross_section_at_300_K_cm²": {"HSE06": 6.6e-14, "DD-r²SCAN": 7.8e-14, "HISS": 7.4e-14, "r²SCAN": 4.3e-14}, "its_range_among_the_hybrids_in_decades": 0.1, "in_HSE06": {"coupling_eV_per_u½Å": 0.012, "coupling_taken_at": "La_Hf–La_Hf(-1)", "Sommerfeld_factor_at_300_K": 18.0, "coefficient_at_300_K_cm³_per_s": 4.9e-07, "cross_section_cm²": {"150 K": 1.5e-13, "450 K": 4e-14}, "its_activation_energy_near_300_K_eV": -0.03}}, "agreement_between_methods": {"the_level_lies": {"in the gap's lower half": "HSE06, DD-r²SCAN, HISS and r²SCAN"}, "the_lower_barrier_on_the_curves_is": {"the hole's": "HSE06, DD-r²SCAN, HISS and r²SCAN"}, "the_electron's_capture_is": {"inverted": "HSE06, DD-r²SCAN, HISS and r²SCAN"}, "the_hole's_capture_is": {"not inverted": "HSE06 and r²SCAN", "inverted": "DD-r²SCAN and HISS"}, "range_of_λ_among_the_hybrids_as_percent_of_its_mean": 19}, "atoms_in_HSE06": {"orbital_that_takes_the_carrier": "By Löwdin's projections at x = 0.5 and one k-point, which can make like atoms differ, it has 39% on O2 (mostly p), 31% on O13 (mostly p) and 6% on La2 (mostly p), and 8% on the half of the atoms that is furthest from the defect.", "bonds_and_near_distances_that_change_most_Å_from_-1_to_-2": ["O2–O13 2.06 → 2.40", "Zr2–O13 2.199 → 2.072", "O16–Zr1 2.157 → 2.252", "Zr1–O2 2.101 → 2.009", "O2–La2 2.295 → 2.206", "Hf1–O15 2.045 → 2.118", "O2–Hf1 2.094 → 2.036"], "columns": "atom | place at x = 0, in Å from the defect's middle | move to x = 1, in Å | moments at x = 0 and 1, in μB | Bader charges likewise", "nearest_atoms": ["La1 | 1.33 -1.29 0.00 | 0.01 0.00 -0.01 | 0.00 0.00 | 2.19 2.18", "La2 | -1.33 1.29 0.00 | 0.01 -0.04 0.02 | 0.05 0.00 | 2.19 2.18", "O1 | 0.49 -3.16 -0.90 | 0.00 -0.01 0.01 | 0.00 0.00 | -1.36 -1.36", "O2 | -2.10 3.29 -0.83 | -0.07 -0.24 -0.10 | 0.47 0.00 | -1.06 -1.36", "O4 | -0.04 -0.12 1.43 | 0.04 -0.04 0.04 | 0.02 0.00 | -1.35 -1.35", "O6 | 0.67 2.23 -0.87 | 0.02 -0.01 0.00 | 0.00 0.00 | -1.36 -1.36", "O7 | -0.56 2.27 2.04 | 0.01 -0.02 0.02 | 0.00 0.00 | -1.34 -1.34", "O8 | 3.31 -2.32 -0.88 | -0.01 -0.01 -0.01 | 0.00 0.00 | -1.36 -1.36", "O9 | 2.06 -2.28 2.07 | 0.00 -0.01 -0.02 | 0.00 0.00 | -1.35 -1.35", "O10 | 2.64 0.25 -1.38 | 0.00 0.01 -0.01 | 0.00 0.00 | -1.39 -1.39", "Hf1 | -3.94 3.86 0.00 | 0.11 0.03 -0.10 | 0.00 0.00 | 2.77 2.77", "Zr1 | -1.46 3.86 -2.75 | -0.07 -0.01 0.09 | 0.00 0.00 | 2.71 2.72", "O13 | -2.75 5.20 -1.28 | -0.01 0.14 -0.05 | 0.39 0.00 | -1.13 -1.38", "O16 | 0.09 4.82 -3.91 | 0.00 0.01 0.02 | 0.00 0.00 | -1.39 -1.39", "Zr2 | -4.18 6.21 -2.61 | 0.03 0.00 0.01 | 0.02 0.00 | 2.73 2.73"]}, "curves_in_HSE06": {"columns": "x | Q in u½Å | the cell's energy in eV above its own minimum, of La_Hf–La_Hf(-1) | of La_Hf–La_Hf(-2). Brackets mark a point that the curve leaves out, as one charge's electrons are changing their state there or before it, and a dash one that wasn't obtained.", "points": ["-1.42 | -4.34 | 2.606 | (7.736)", "-1.06 | -3.26 | 1.415 | 5.737", "-0.72 | -2.21 | 0.619 | 3.940", "-0.38 | -1.17 | 0.165 | 2.491", "0.00 | 0.00 | 0.000 | 1.269", "0.25 | 0.77 | 0.062 | 0.702", "0.50 | 1.53 | 0.230 | 0.307", "0.75 | 2.30 | 0.461 | 0.075", "1.00 | 3.06 | (0.643) | 0.000", "1.34 | 4.10 | (0.813) | 0.135", "1.72 | 5.26 | (1.256) | 0.595", "2.10 | 6.45 | – | 1.397", "2.51 | 7.70 | – | 2.599"]}, "host_crystal": {"primitive_cell_Å": ["0.0000 5.0511 0.0000", "-0.0077 0.0000 5.0781", "5.2654 0.0000 -0.0080"], "supercell_matrix": [[-2, 1, -1], [1, -2, -1], [-1, -2, 1]], "nearest_image_Å": 12.5, "means_over_directions_in_r²SCAN": {"optical_permittivity": 4.88, "static_permittivity": 23.6, "mean_longitudinal_optical_phonon_meV": 83}, "masses_of_one_band_and_valley_in_HSE06": {"electron": {"density_of_states": 1.8, "harmonic_mean": 1.8}, "hole": {"density_of_states": 2.5, "harmonic_mean": 1.7}}}, "notes_on_the_results": {"notes_with_values_in_HSE06_unless_they_name_another_method": ["La_Hf–La_Hf(-1) is never the lowest charge (a negative U), by at least 0.23 eV: 0 and -2 are equal at 1.14 eV from the valence band's edge.", "The search for starts, in HSE06 or r²SCAN, met a state a little under its own lowest La_Hf–La_Hf(-2), at this charge or another, in which the host had rearranged further or another defect had formed. That state wasn't taken as a start.", "In the search for starts this pair at -1 and -2 lay above its separated parts at every Fermi level, so there it isn't bound, and would last only while they can't move.", "In HSE06, DD-r²SCAN and HISS the carrier changes its orbital on the defect between the minima. The curves keep to one orbital, so barriers beyond that change are less sure."]}, "run_times": ["HSE06 relaxation and search for lower electronic states in our DFT code, 3 runs (144 atoms): 28 to 37 s each on one H100.", "HSE06 in our DFT code: both charges' relaxations, the points of both curves, and the searches for lower electronic states (144 atoms): 206 s on one H100.", "HSE06 relaxation of the perfect supercell, and band edges in the primitive cell, in our DFT code (144 atoms): 24 s on one H200.", "HSE06 electron–phonon couplings with the band edges in our DFT code (144 atoms): 135 s on one H100.", "DD-r²SCAN in our DFT code: both charges' relaxations, the points of both curves, and the searches for lower electronic states (144 atoms): 258 s on one H100.", "DD-r²SCAN relaxation of the perfect supercell, and band edges in the primitive cell, in our DFT code (144 atoms): 24 s on one H200.", "HISS in our DFT code: both charges' relaxations, the points of both curves, and the searches for lower electronic states (144 atoms): 298 s on one H100.", "HISS relaxation of the perfect supercell, and band edges in the primitive cell, in our DFT code (144 atoms): 34 s on one H200.", "r²SCAN in our DFT code: both charges' relaxations, the points of both curves, and the searches for lower electronic states (144 atoms): 1,006 s on 32 vCPUs (AMD EPYC 9755).", "r²SCAN relaxation of the perfect supercell, and band edges in the primitive cell, in our DFT code (144 atoms): 17 s on 32 vCPUs (AMD EPYC)."]}